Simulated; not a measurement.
{"formula": "MgGe2VO6", "space_group": "P2_1/c", "property": "effective masses", "method": {"name": "r²SCAN+U without spin–orbit coupling or phonons, as the bare bands' conductivity masses, averaged over each edge's carriers at 300 K", "program": "The DFT code and BoltzTraP2 26.3.1"}, "notes": ["A carrier's mass is the harmonic mean over directions.", "The distance to the next band is the least at one k-point, among the states within 0.1 eV of the edge.", "The moments are held in their order, which a real crystal may have lost at 300 K. Another order, even of nearly the same energy, can halve or double a heavy mass.", "Values are capped at 50 mₑ. A heavier mass is only rough, and the interpolation's noise can make it far too light.", "These masses can depend strongly on the U, and with the same U two codes differed by a quarter in one of our tests. Real carriers in such a crystal may hop as small polarons, which are left out.", "Coordinates of k are in the reciprocal axes of the conventional cell.", "The remaining notes are on the crystal's structure and ground state.", "In our tests on oxides, the gap in r²SCAN with a U missed measured ones by 0.5 eV on average, and was about as often too wide as too narrow.", "r²SCAN+U can choose the wrong magnetic order, or give one to a crystal that really has none."], "caution": "Some of these results are doubtful; see the notes after them.", "structure": {"cell": {"a": 9.835, "b": 9.068, "c": 5.356, "beta": 104.25}, "sites": [["Mg", "4e", 0.2418, 0.0125, 0.4472], ["Ge", "4e", 0.059, 0.1602, 0.8342], ["Ge", "4e", 0.4567, 0.1558, 0.2561], ["V", "4e", 0.246, 0.6617, 0.4561], ["O", "4e", 0.1123, 0.1788, 0.1811], ["O", "4e", 0.1243, 0.6571, 0.7419], ["O", "4e", 0.1407, 0.0149, 0.729], ["O", "4e", 0.3611, 0.6548, 0.17], ["O", "4e", 0.3704, 0.5094, 0.6996], ["O", "4e", 0.3876, 0.2063, 0.5247]], "relaxed_in": "r²SCAN+U (U = 1 eV on V)", "starting_structure": "a calculated one from the Materials Project"}, "values": {"electron_mass_mₑ": 0.46, "electron_masses_by_direction_mₑ": {"at 2° from the normal to the ab plane": 0.41, "along b": 0.48, "at 2° from a": 0.5}, "electron_density_of_states_mass_mₑ": 0.45, "effective_density_of_conduction_states_at_300_K_per_cm3": 7.7e+18, "conduction_bottom_at": "Γ", "distance_to_the_next_conduction_band_of_its_spin_eV": 1.29, "hole_mass_mₑ": "over 50", "hole_masses_by_direction_mₑ": {"along b": 29, "at 4° from [101]": "over 50", "at 21° from c": "over 50"}, "hole_density_of_states_mass_mₑ": 26, "effective_density_of_valence_states_at_300_K_per_cm3": 3.3e+21, "valence_top_at": "zone-boundary point k = (0.5, 0, −0.5)", "distance_to_the_next_valence_band_of_its_spin_eV": 0.0}, "ground_state": {"method": "r²SCAN+U", "program": "dft", "energy_above_hull_meV_per_atom": 53, "magnetic_order": "antiferromagnetic"}, "notes_on_the_results": {"notes": ["The valence band comes within 0.02 eV of its top at Γ too.", "Holes, whose edge lies at the zone-boundary point k = (0.5, 0, −0.5): 29.3 mₑ along b, 81 at 4° from [101] and 200 at 21° from c, with a harmonic mean of 58. Their band comes within 0.02 eV of that edge at Γ, where the gap counts as direct. Their density-of-states mass, with all bands and valleys, is 26.0 mₑ. At the edge's own wavevector, the next band of its spin lies 0.06 eV lower. Among the states within 0.1 eV of the edge, that vertical distance falls to zero.", "The gap of these bands, 0.51 eV, is well under HSE06's, 1.37, but HSE06 can overstate the gaps of such compounds, so either may be the nearer.", "The real crystal may be a metal, without these band edges.", "The remaining notes are on the crystal's structure and ground state.", "Another structure of this formula, one from the Materials Project in space group C2/c, lies 12 meV per atom below the crystal."], "on_the_method": {"known_error": "We have no test on magnets or on bands as narrow as its holes', whose masses depend strongly on the functional and the U, and whose real carriers often hop as small polarons."}}, "run_times": {"this_property": ["r²SCAN+U single point with band energies, 7 runs (40 atoms, 84 k-points, spin-polarised): from 61 s (bands at 5 k-points) to 7.0 min (bands at 320 k-points) on 16 vCPUs (AMD EPYC), summing to 23 min.", "BoltzTraP2, band interpolation and Boltzmann transport (40 atoms, 14 bands, 253 irreducible k-points): 14 s on 4 vCPUs (AMD EPYC).", "Together these used 6.2 vCPU-hours."]}}